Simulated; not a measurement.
{"formula": "BiCuPdS3", "space_group": "P2_12_12_1", "property": "spin–orbit splittings at the band edges", "method": {"name": "r²SCAN with spin–orbit coupling", "program": "dft", "known_error": "In our tests on 11 semiconductors with no atom heavier than tellurium, r²SCAN's split-off energies were typically 5% under the measured ones (in Carrier and Wei, arXiv:cond-mat/0403409), while its gaps are usually too narrow, and its spin splittings have had only one test against measurement (Sakano et al., arXiv:1205.3005)."}, "notes": ["The bands, and so the gap, were made self-consistent with spin–orbit coupling, with no atom moved.", "Coordinates of k are in the reciprocal axes of the conventional cell.", "The remaining notes are on the crystal's structure and ground state.", "r²SCAN puts Cu's and Ag's filled d levels too high, so such a compound's gap is typically 0.6 to 1.1 eV too narrow, and can close."], "caution": "The crystal's structure or ground state is in some doubt; see the notes after the results.", "structure": {"cell": {"a": 4.981, "b": 7.69, "c": 12.779}, "sites": [["Bi", "4a", 0.0724, 0.1201, 0.128], ["Cu", "4a", 0.0239, 0.1192, 0.4371], ["Pd", "4a", 0.0046, 0.6311, 0.7507], ["S", "4a", 0.2279, 0.6342, 0.9148], ["S", "4a", 0.2292, 0.1261, 0.9114], ["S", "4a", 0.2433, 0.3801, 0.7039]], "relaxed_in": "r²SCAN", "starting_structure": "a calculated one from the Open Quantum Materials Database"}, "values": {"r²SCAN_gap_without_the_coupling_eV": 0.66, "r²SCAN_gap_with_the_coupling_eV": 0.57, "valence_top_at": "near k = (0.21, 0, 0)", "conduction_bottom_at": "near k = (0.31, 0, 0)", "valence_spin_splitting_meV": 0, "conduction_spin_splitting_meV": 86}, "ground_state": {"method": "r²SCAN", "program": "dft", "energy_above_hull_meV_per_atom": 0, "magnetic_order": "none"}, "notes_on_the_results": {"notes": ["Without the coupling, neither edge is a threefold level that lies clear of the other bands, so no split-off energy is given.", "Spins at the valence edge: the band's two branches lie within 1 meV of each other. The edge is a valley away from the k-points at which time reversal makes them meet, so it has no linear coefficient. Of such points the band comes nearest to the edge at Γ, 12 meV lower, near which its branches part by 2αk, with α of 0.10 eV Å along [0 1 0] and 0.08 across it.", "Spins at the conduction edge: the band's two branches lie 86 meV apart, with their spins along [1 0 0]. The edge is a valley away from the k-points at which time reversal makes them meet, so it has no linear coefficient. Of such points the band comes nearest to the edge at Γ, 182 meV higher, near which its branches part by 2αk, with α of 1.45 eV Å along [1 0 0], 0.69 along [0 0 1], and 0.21 at right angles to both.", "The remaining notes are on the crystal's structure and ground state.", "The ground state's band edges weren't searched for again with spin–orbit coupling, so its gap with that may be too wide."]}, "run_times": {"this_property": ["r²SCAN+SOC single point with band energies (24 atoms, 36 k-points, with a search for the band edges over many further k-points): 3.5 min on 16 vCPUs (AMD EPYC)."]}}